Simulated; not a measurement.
{"formula": "Ca3PCl3", "space_group": "Pm-3m", "property": "phonon spectrum", "method": {"name": "harmonic phonons by finite displacements in r²SCAN+rVV10", "program": "The DFT code for the forces and phonopy 4.13 for the interpolation, with our own scripts for the force constants and sums", "known_error": "In our tests of r²SCAN on insulators without moments, the highest optical frequency at Γ, without any longitudinal shift, was typically 1.3% from the measured one (91 crystals) and the entropy at 298 K 1.2% (62), with nine in ten within about 6 and 4%, but one soft polar mode was 30% too low."}, "notes": ["The force constants are from frozen waves at 10 distinct wavevectors, on a superlattice that is at least 22 Å across.", "The LO–TO splitting is from Born charges and ε∞ found by perturbation theory with r²SCAN.", "The optical frequencies at Γ are without the shift of the longitudinal modes.", "The sums over the modes are given whether or not the crystal survives to each temperature, and leave out anharmonicity and thermal expansion.", "An instability between the calculated wavevectors could be missed, as could a weak one to a uniform strain.", "The Debye temperature is that of a Debye spectrum with the same mean frequency, and can lie far from the usual one, which rests on the sound waves.", "The dispersion's lines are in the reciprocal axes of the conventional cell, and run from Γ up to the wave that doubles the primitive cell. A point with * is interpolated, which is least sure for the lowest branches, and can make a real mode imaginary. At ζ = 0 the longitudinal modes have their shift for that direction.", "The remaining notes are on the crystal's structure and ground state.", "The gap in r²SCAN+rVV10 is typically 20 to 30% too narrow, by our tests."], "caution": "The crystal's structure or ground state is in some doubt; see the notes after the results.", "values": {"has_imaginary_modes": false, "highest_frequency_cm-1": 351, "optical_frequencies_at_gamma_cm-1": [74, 74, 74, 95, 95, 95, 167, 167, 167, 204, 204, 204, 205, 205, 205, 286, 286, 286], "highest_longitudinal_frequency_at_gamma_cm-1": 351, "frequencies_at_zone_boundary_cm-1": {"M": [52, 74, 89, 106, 106, 129, 141, 169, 175, 175, 180, 180, 194, 198, 206, 206, 238, 279, 284, 284, 288], "R": [53, 53, 103, 130, 130, 130, 170, 170, 170, 178, 178, 178, 197, 197, 237, 237, 237, 277, 277, 277, 298], "X": [66, 66, 66, 66, 73, 108, 108, 157, 157, 176, 182, 184, 185, 204, 204, 206, 206, 263, 287, 287, 296]}, "dispersion_cm-1": {"(ζ, 0, 0)": {"ζ = 0": [0, 0, 0, 74, 74, 77, 95, 95, 95, 167, 167, 167, 204, 204, 204, 205, 205, 241, 286, 286, 351], "ζ = 1/8*": [22, 22, 47, 75, 75, 82, 96, 96, 105, 166, 166, 177, 204, 204, 204, 205, 205, 238, 286, 286, 346], "ζ = 1/4": [41, 41, 68, 75, 75, 100, 100, 111, 130, 163, 163, 202, 203, 204, 204, 205, 205, 231, 286, 286, 333], "ζ = 3/8*": [56, 56, 72, 73, 73, 105, 105, 150, 157, 159, 159, 196, 204, 204, 206, 206, 207, 243, 287, 287, 312], "ζ = 1/2": [66, 66, 66, 66, 73, 108, 108, 157, 157, 176, 182, 184, 185, 204, 204, 206, 206, 263, 287, 287, 296]}, "(ζ, ζ, 0)": {"ζ = 0": [0, 0, 0, 74, 74, 77, 95, 95, 95, 167, 167, 167, 204, 204, 204, 205, 205, 241, 286, 286, 351], "ζ = 1/8*": [32, 44, 56, 76, 76, 86, 97, 102, 111, 165, 172, 179, 202, 203, 204, 205, 207, 238, 284, 286, 345], "ζ = 1/4": [58, 58, 78, 82, 99, 101, 121, 121, 151, 158, 180, 197, 199, 201, 205, 205, 220, 228, 283, 287, 333], "ζ = 3/8*": [55, 72, 86, 96, 104, 122, 147, 148, 156, 175, 179, 190, 199, 205, 206, 206, 224, 250, 283, 287, 312], "ζ = 1/2": [52, 74, 89, 106, 106, 129, 141, 169, 175, 175, 180, 180, 194, 198, 206, 206, 238, 279, 284, 284, 288]}, "(ζ, ζ, ζ)": {"ζ = 0": [0, 0, 0, 74, 74, 77, 95, 95, 95, 167, 167, 167, 204, 204, 204, 205, 205, 241, 286, 286, 351], "ζ = 1/8*": [47, 47, 63, 77, 77, 94, 99, 112, 112, 171, 171, 182, 200, 202, 202, 207, 207, 237, 284, 284, 345], "ζ = 1/4": [61, 61, 87, 99, 99, 109, 148, 149, 149, 174, 174, 191, 198, 198, 210, 214, 214, 231, 283, 283, 334], "ζ = 3/8*": [56, 56, 99, 122, 122, 123, 170, 170, 176, 176, 178, 180, 197, 197, 221, 225, 225, 257, 280, 280, 315], "ζ = 1/2": [53, 53, 103, 130, 130, 130, 170, 170, 170, 178, 178, 178, 197, 197, 237, 237, 237, 277, 277, 277, 298]}}, "density_of_states": {"bin_width_cm-1": 20, "percent_of_modes": [0, 0, 5, 8, 7, 9, 4, 5, 13, 11, 15, 5, 2, 1, 9, 2, 2, 0]}, "mean_frequency_cm-1": 174, "mean_frequency_by_element_cm-1": {"Ca": 180, "P": 253, "Cl": 141}, "debye_temperature_of_the_mean_frequency_K": 333, "widest_gap_cm-1": 0, "zero_point_energy_meV_per_atom": 32.3, "vibrational_free_energy_meV_per_atom": {"50 K": 32, "100 K": 28, "200 K": 10, "298 K": -19, "600 K": -151, "1000 K": -385}, "vibrational_entropy_J_per_K_mol_atoms": {"50 K": 3.3, "100 K": 10.8, "200 K": 23.8, "298 K": 32.8, "600 K": 49.7, "1000 K": 62.3}, "isochoric_heat_capacity_J_per_K_mol_atoms": {"50 K": 6.7, "100 K": 15.3, "200 K": 21.6, "298 K": 23.3, "600 K": 24.5, "1000 K": 24.8}, "isochoric_specific_heat_at_298_K_J_per_g_K": 0.634, "mean_on_site_force_constant_N_per_m": {"Ca": 86, "P": 124, "Cl": 50}, "rms_displacement_along_one_axis_at_298_K_Å": {"Ca": 0.098, "P": 0.083, "Cl": 0.147}, "rms_displacement_along_one_axis_at_0_K_Å": {"Ca": 0.052, "P": 0.05, "Cl": 0.066}}, "structure": {"cell": {"a": 5.655}, "sites": [["Ca", "3c", 0, 0.5, 0.5], ["P", "1b", 0.5, 0.5, 0.5], ["Cl", "3d", 0.5, 0, 0]], "relaxed_in": "r²SCAN+rVV10", "starting_structure": "a measured one from the Crystallography Open Database"}, "ground_state": {"method": "r²SCAN+rVV10", "program": "dft", "energy_above_hull_meV_per_atom": 0, "magnetic_order": "none"}, "notes_on_the_results": {"notes": ["The zone's boundary is listed only where a wave doubles the cell. The softest mode there has 100% of its kinetic energy on Cl. Cl moves furthest.", "The spectrum has no gap wider than 6 cm⁻¹.", "The remaining notes are on the crystal's structure and ground state.", "Learned potentials relaxed some other structures of this formula and put them higher, and DFT didn't calculate them, so one may still be lower."]}, "run_times": {"this_property": ["r²SCAN+rVV10 single point, 5 runs (7 atoms, 128 k-points): 9 to 20 s each on 4 vCPUs (AMD EPYC), summing to 88 s.", "r²SCAN+rVV10 single point, 25 runs: from 8 s (14 atoms, 4×4×4 k-mesh) to 28 s (28 atoms, 32 k-points) on 16 vCPUs, summing to 8.0 min.", "r²SCAN DFPT permittivity and Born charges with their ground state (7 atoms, 5×5×5 k-mesh, further k-points of its own for the field's response): 22 s on 4 vCPUs (AMD EPYC).", "phonopy, phonon spectrum and thermal properties from given force constants (7 atoms): 3 s on 4 vCPUs (AMD EPYC).", "phonopy, phonon density of states from given force constants (7 atoms): 3 s on 4 vCPUs (AMD EPYC).", "phonopy, phonon dispersion from given force constants (7 atoms): 2 s on 4 vCPUs (AMD EPYC).", "Together these used 2.3 vCPU-hours."]}}